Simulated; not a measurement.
{"formula": "PbB2Br8", "space_group": "C2/c", "property": "electric field gradients and quadrupole couplings", "method": {"name": "r²SCAN+rVV10", "program": "dft", "known_error": "In our tests on 74 crystals, 83 quadrupole couplings of various elements lay typically 10% from the measured ones, and within 25% four times in five, though small ones can be far off."}, "notes": ["The gradients are for atoms at rest. Vzz is the tensor's principal value of largest size. A coupling is the size of eQVzz/h, for the isotope's tabulated quadrupole moment Q (Stone, IAEA, INDC(NDS)-0833, 2021). A site's number counts its element's sites in the structure's order.", "Spin–orbit coupling is left out, which can move the gradients at and beside Pb. In our tests it moved some heavy elements' by next to nothing, and Bi's in Bi₂Se₃ by over half.", "We haven't compared a gradient at Pb with measurement, so the known error doesn't cover it.", "The remaining notes are on the crystal's structure and ground state.", "Without spin–orbit coupling, the gap in r²SCAN+rVV10 of a halide of Tl or Pb is typically about 10% too narrow.", "With spin–orbit coupling a gap in r²SCAN+rVV10 is usually too narrow, so it needn't be nearer the real one than the gap without."], "structure": {"cell": {"a": 16.505, "b": 9.493, "c": 10.217, "beta": 126.77}, "sites": [["Pb", "4e", 0, 0.0333, 0.25], ["B", "8f", 0.0997, 0.2587, 0.0615], ["Br", "8f", 0.0502, 0.1912, 0.5828], ["Br", "8f", 0.1109, 0.4445, -0.0087], ["Br", "8f", 0.1459, 0.2634, 0.297], ["Br", "8f", 0.1857, 0.1126, 0.0501]], "relaxed_in": "r²SCAN+rVV10", "starting_structure": "a calculated one from the Alexandria database"}, "values": {"sites": {"Pb": {"Vzz_1e21_V_per_m2": 9.37, "asymmetry": 0.79}, "B": {"Vzz_1e21_V_per_m2": -0.63, "asymmetry": 0.54, "isotope": "11B", "quadrupole_coupling_size_MHz": 0.618, "highest_NQR_line_MHz": 0.323}, "Br1": {"Vzz_1e21_V_per_m2": 36.9, "asymmetry": 0.32, "Vzz_axis": "towards a neighbouring B", "isotope": "79Br", "quadrupole_coupling_size_MHz": 275, "highest_NQR_line_MHz": 140}, "Br2": {"Vzz_1e21_V_per_m2": 52.7, "asymmetry": 0.06, "Vzz_axis": "towards a neighbouring B", "isotope": "79Br", "quadrupole_coupling_size_MHz": 393, "highest_NQR_line_MHz": 197}, "Br3": {"Vzz_1e21_V_per_m2": 40.9, "asymmetry": 0.5, "Vzz_axis": "towards a neighbouring B", "isotope": "79Br", "quadrupole_coupling_size_MHz": 305, "highest_NQR_line_MHz": 159}, "Br4": {"Vzz_1e21_V_per_m2": 43.4, "asymmetry": 0.51, "Vzz_axis": "towards a neighbouring B", "isotope": "79Br", "quadrupole_coupling_size_MHz": 324, "highest_NQR_line_MHz": 169}}}, "ground_state": {"method": "r²SCAN+rVV10", "program": "dft", "energy_above_hull_meV_per_atom": 26, "magnetic_order": "none"}, "notes_on_the_results": {"notes": ["By Löwdin's projections, Br2's p orbital along the axis of Vzz holds 1.38 electrons, and the two across it 1.90 each on average; Br3's p orbital along the axis of Vzz holds 1.43 electrons, and the two across it 1.86 each on average; Br4's p orbital along the axis of Vzz holds 1.42 electrons, and the two across it 1.86 each on average. These counts move charge from anions to cations, so they compare only between sites with like neighbours, and to about 0.03 electron. In our tests such counts followed large changes of a gradient, but not always those of about 10%."]}, "run_times": {"this_property": ["r²SCAN+rVV10 single point with electric field gradients (22 atoms, 72 k-points): 19 s on 16 vCPUs (Intel Xeon).", "r²SCAN+rVV10 single point (22 atoms, 72 k-points): 25 s on 16 vCPUs (Intel Xeon).", "Together these used 12 vCPU-minutes."]}}